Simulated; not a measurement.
{"formula": "ZrAl8C7", "space_group": "R-3m", "property": "Seebeck coefficient against doping and temperature", "of": {"carriers": "holes"}, "method": {"name": "Boltzmann equation at a constant relaxation time, on r²SCAN's bands with spin–orbit coupling", "program": "The DFT code and BoltzTraP2 26.3.1", "known_error": "In our tests on six undoped semimetals at 300 K, it had the wrong sign in four, and missed the measured coefficients by 9 to 177 μV/K. In our tests on 18 doped crystals with gaps under 1 eV in r²SCAN, it missed 76 measured coefficients by 24 μV/K in the median, and nine in ten by under 100. Our checks add no k-points between the lines that a note describes, so a value can occasionally be off by several times what they show, above all where many bands cross near an edge, as in a supercell."}, "notes": ["Each mass is that of one parabolic band with as many holes and the same conductivity or Seebeck coefficient. Those are of the holes alone, and count the undoped crystal's own among them.", "While one sign of carrier conducts, the coefficient depends on how the relaxation time changes with energy, and not on its length. The second set of values has scattering in proportion to the density of states, which in doped crystals missed measurements by more, nearly always falling short, and sometimes had the wrong sign. Among undoped semimetals it had the measured sign in CoSi, NbP, NbAs and TaAs, but on r²SCAN's bands not in Fe₂VAl.", "Doping only moves the Fermi level in the static crystal's bands, which is crude at 10²¹ per cm³. Phonon drag and polarons are left out, and whether the crystal can be so doped or so heated isn't calculated."], "caution": "Some of these results are doubtful; see the notes after them.", "structure": {"cell": {"a": 3.343, "c": 57.824}, "sites": [["Zr", "3a", 0, 0, 0], ["Al", "6c", 0, 0, 0.1839], ["Al", "6c", 0, 0, 0.2544], ["Al", "6c", 0, 0, 0.3733], ["Al", "6c", 0, 0, 0.4438], ["C", "3b", 0, 0, 0.5], ["C", "6c", 0, 0, 0.217], ["C", "6c", 0, 0, 0.3095], ["C", "6c", 0, 0, 0.4066]], "relaxed_in": "r²SCAN", "starting_structure": "a calculated one from the Materials Cloud three-dimensional crystals database, as copied in the data set Massive Atomic Diversity"}, "values": {"net_doping_per_cm3": [1e+18, 1e+19, 1e+20, 1e+21], "seebeck_coefficient_microvolt_per_K": {"300 K": [-71, -69, -31, 75], "600 K": [-67, -66, -48, 91], "900 K": [-60, -59, -48, 73]}, "seebeck_coefficient_with_scattering_by_density_of_states_microvolt_per_K": {"300 K": [-123, -124, -127, 48], "600 K": [-119, -120, -124, -24], "900 K": [-114, -114, -118, -77]}, "seebeck_coefficient_by_axis_microvolt_per_K": {"a": {"300 K": [-77, -74, -37, 77], "600 K": [-72, -70, -54, 89], "900 K": [-65, -64, -54, 66]}, "c": {"300 K": [65, 66, 70, 44], "600 K": [121, 122, 126, 139], "900 K": [188, 188, 190, 181]}}, "conductivity_over_relaxation_time_1e18_per_ohm_m_s": {"300 K": [7.1, 6.9, 6.1, 14], "600 K": [14, 14, 13, 16], "900 K": [20, 20, 19, 20]}, "conductivity_over_relaxation_time_by_axis_1e18_per_ohm_m_s": {"a": {"300 K": [10, 10, 8.6, 20], "600 K": [20, 20, 18, 23], "900 K": [30, 30, 28, 29]}, "c": {"300 K": [0.84, 0.86, 1.0, 2.0], "600 K": [0.95, 0.96, 1.1, 2.6], "900 K": [1.2, 1.2, 1.3, 3.2]}}, "undoped_seebeck_coefficient_microvolt_per_K": {"300 K": -72, "600 K": -67, "900 K": -60}, "undoped_seebeck_coefficient_with_scattering_by_density_of_states_microvolt_per_K": {"300 K": -123, "600 K": -119, "900 K": -114}, "undoped_seebeck_coefficient_by_axis_microvolt_per_K": {"a": {"300 K": -77, "600 K": -72, "900 K": -65}, "c": {"300 K": 65, "600 K": 121, "900 K": 188}}, "undoped_conductivity_over_relaxation_time_1e18_per_ohm_m_s": {"300 K": 7.1, "600 K": 14, "900 K": 20}, "undoped_conductivity_over_relaxation_time_by_axis_1e18_per_ohm_m_s": {"a": {"300 K": 10, "600 K": 20, "900 K": 30}, "c": {"300 K": 0.84, "600 K": 0.95, "900 K": 1.2}}, "undoped_carriers_of_each_sign_per_cm3": {"300 K": 8.9e+19, "600 K": 1.9e+20, "900 K": 2.9e+20}, "fermi_level_below_the_valence_band_top_eV": {"300 K": [0.0, 0.0, 0.02, 0.11], "600 K": [-0.03, -0.03, -0.01, 0.1], "900 K": [-0.05, -0.05, -0.03, 0.08]}, "conductivity_mass_in_electron_masses": {"300 K": [1.9, 1.9, 1.9, 2.0], "600 K": [2.0, 2.0, 2.0, 2.0], "900 K": [2.0, 2.0, 2.0, 2.0]}, "seebeck_mass_in_electron_masses": {"300 K": [3.1, 3.1, 3.1, 2.8], "600 K": [2.9, 2.9, 2.9, 2.8], "900 K": [2.8, 2.8, 2.8, 2.7]}, "highest_power_factor_over_relaxation_time_1e10_W_per_m_K2_s": {"300 K": 8.1, "600 K": 13, "900 K": 11}, "doping_at_that_power_factor_per_cm3": {"300 K": 1e+21, "600 K": 1e+21, "900 K": 1e+21}, "seebeck_coefficient_at_that_power_factor_microvolt_per_K": {"300 K": 77, "600 K": 91, "900 K": 73}, "overlap_of_these_bands_eV": 0.04}, "ground_state": {"method": "r²SCAN", "program": "dft", "energy_above_hull_meV_per_atom": 11, "magnetic_order": "none"}, "notes_on_the_results": {"notes": ["The undoped crystal's own electrons and holes change the coefficient by 10 μV/K or more up to 10²⁰ per cm³ at 300 K, up to 10²¹ at 600 K and up to 10²¹ at 900 K, and the second set's often at heavier doping and lower temperature too. Those values, of which some even have their sign reversed, hang on the overlap, and on giving electrons and holes the same relaxation time. r²SCAN can close a real gap. HSE06 gives these bands a gap of 0.30 eV.", "The bands have an overlap of 0.04 eV, against a gap or overlap of under 0.05 eV without spin–orbit coupling. A narrow gap or an overlap can change much with the method, and these results with it.", "The sums count the calculated bands' states within 1.2 eV of the band edges, with BoltzTraP2's limit on the Fermi function's argument (fd._FD_XMAX) set to 60. For the second set, our script finds the mean squared velocity at each energy in bins of 0.005 meV, on up to eight randomly shifted k-meshes.", "BoltzTraP2 interpolated the bands from 1,506 k-points that symmetry leaves distinct, and misses further points near the edges by about 1 meV. The crystal's lattice planes lie up to 19.3 Å apart, so each k-point near a band edge was put on a line of 16 across the zone, at right angles to those planes. As a check, the sums were repeated with lines of half as many, and with a Fourier series that is smoother from one line to the next, and on a coarser mesh of the interpolated bands, each time with other random shifts. That changes the given tables of Seebeck coefficients and conductivities by 3% or less, with a coefficient's size taken as at least 86 μV/K and at most 500.", "If the real crystal has a gap, even HSE06 may leave it too narrow or closed, since the structure was relaxed without one, which can move the bonds that set it.", "The undoped values hang on the overlap, and the coefficient above all on the assumption that electrons and holes have the same relaxation time.", "The values without an axis are for grains of all orientations side by side. It can conduct under 5% as well along c as it does at best, so the coefficient there is of little use, and a few carriers of the other sign can set it.", "The highest power factor is sought among the dopings of 10¹⁷ to 10²¹ per cm³ that give the coefficient the carriers' own sign, and leave the Fermi level within 0.5 eV of the overlap. At 600 and 900 K it is still rising at one of those limits. At 300, 600 and 900 K its coefficient is under 100 μV/K in size, so the carriers' own conduction of heat would leave a poor thermoelectric.", "The remaining notes are on the crystal's structure and ground state.", "The ground state's bands, in r²SCAN, touch or overlap only slightly, and that functional can close a real gap."]}, "run_times": {"this_property": ["r²SCAN+SOC single point with band energies, 8 runs (16 atoms, 361 k-points): from 49 s (bands at 123 k-points) to 5.1 min (bands at 246 k-points) on 16 vCPUs, summing to 19 min.", "BoltzTraP2, band interpolation and Boltzmann transport, 4 runs (16 atoms, 13 bands): from 29 s (766 irreducible k-points) to 2.1 min (1,506 irreducible k-points) on 4 vCPUs (Intel Xeon), summing to 5.5 min.", "Together these used 5.5 vCPU-hours."]}}